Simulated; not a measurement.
{"formula": "FePtP", "space_group": "P4/nmm", "property": "relaxed structure and formation energy", "method": {"name": "r²SCAN", "program": "our DFT code", "known_error": "On magnetic metals in our tests, it missed measured formation enthalpies by 0.08 eV per atom and volumes by 2% on average. Its competing phases and elements may have used any of our builds. Put on one zero, their energies agreed within 0.13 meV per atom in nine of ten, but about one magnetic run in fifty ended in another state."}, "notes": ["A learned potential took the relaxation's first steps, and DFT finished it. No distortion of lower symmetry was looked for, except any that an order of spins or orbitals brings, so the crystal may be unstable against one.", "The values with spin–orbit coupling rest on a further run, with no atom moved and the spins started along c. All the others leave it out. In our tests on six compounds, our DFT code and VASP differed by 0.01 eV per atom on average in the coupling's effect on the formation energy.", "The hull is built from a list of measured and predicted phases of these elements, in the same method. Most of those were relaxed by a learned potential and then loosely by DFT, which in a few left the potential's cell as it was.", "In our tests the cohesive energies of 22 transition metals missed by 0.4 eV per atom on average, and a compound carries its elements' errors in proportion.", "The states at the Fermi level are averaged over about 0.1 eV.", "r²SCAN puts the magnetic metals Cr, Fe and Co too low in energy beside many of their compounds, so one that has been made can seem unstable, most of all where that element is among its competing phases. In our tests, the formation energies of CoSb, Co₂P, Zr₂Co, HfCo₂, FeGe, FeSi and Cr₃Si lay about 0.1 to 0.2 eV per atom above measured ones, but those of Pt's alloys with Cr or Fe (CrPt₃, FePt, FePt₃ and Fe₃Pt) lay about as far below.", "In square sheets of Fe in tetrahedra, r²SCAN gives moments that are too large, and often a gap. Real crystals with such sheets are mostly metals, with smaller moments or, as in FeSe and LiFeAs, no magnetic order.", "r²SCAN can give a metal moments that are too large, or that the real one lacks, and can choose the wrong order."], "values": {"formation_energy_eV_per_atom": -0.286, "energy_above_hull_meV_per_atom": 237, "cohesive_energy_eV_per_atom": 4.86, "band_gap_eV": 0.0, "states_at_fermi_level_per_eV_per_atom": 0.41, "unenhanced_sommerfeld_coefficient_mJ_per_K2_per_mol_of_atoms": 0.97, "density_g_per_cm3": 11.91, "volume_Å3_per_atom": 13.1, "magnetic_order": "antiferromagnetic", "kind_of_order_is_decided_in_this_method": true, "net_moment_μB_per_formula_unit": 0.0, "formation_energy_with_spin_orbit_eV_per_atom": -0.264, "band_gap_with_spin_orbit_eV": 0.0, "states_at_fermi_level_with_spin_orbit_per_eV_per_atom": 0.41, "dimensions_of_bonding": 3, "is_polar": false, "nearest_neighbours_Å": {"Fe–P": 2.22, "Pt–P": 2.26}, "neighbours": {"Fe": "4 P at 2.22 Å, 4 Fe at 2.63 Å and 4 Pt at 2.89 Å [FeP₄ tetrahedron, angles 107 to 114°]", "Pt": "5 P (1 at 2.26 and 4 at 2.81 Å), 4 Fe at 2.89 Å and 4 Pt at 2.91 Å", "P": "4 Fe at 2.22 Å and 5 Pt (1 at 2.26 and 4 at 2.81 Å)"}, "lowest_mixture_of_other_formulas": [{"formula": "PtP2", "space_group": "Pa-3", "share_of_atoms": 0.5, "formation_energy_eV_per_atom": -0.794, "structure_is_from": "the Materials Project"}, {"formula": "Fe3Pt", "space_group": "Pm-3n", "share_of_atoms": 0.333, "formation_energy_eV_per_atom": -0.207, "structure_is_from": "Alexandria"}, {"formula": "FePt", "space_group": "P4/mmm", "share_of_atoms": 0.167, "formation_energy_eV_per_atom": -0.341, "structure_is_from": "the Materials Project"}], "energy_above_that_mixture_meV_per_atom": 237}, "structure": {"origin_choice": 2, "cell": {"a": 3.718, "c": 5.683}, "sites": [["Fe", "2a", 0.75, 0.25, 0], ["Pt", "2c", 0.25, 0.25, 0.3899], ["P", "2c", 0.25, 0.25, 0.7868]], "relaxed_in": "r²SCAN", "before_relaxation": {"source": "a calculated one from the Alexandria database", "space_group": "P4/nmm", "origin_choice": 2, "cell": {"a": 3.696, "c": 5.702}, "sites": [["Fe", "2a", 0.75, 0.25, 0], ["Pt", "2c", 0.25, 0.25, 0.391], ["P", "2c", 0.25, 0.25, 0.7915]]}}, "notes_on_the_results": {"notes": ["Through its 4 P, Fe shares edges with 4 Fe and 4 Pt, and corners with 4 Fe (Fe–P–Fe 114°) and 12 Pt. Through its 5 P, Pt shares edges with 4 Fe and 8 Pt, and corners with 12 Fe and 4 Pt (Pt–P–Pt 138°).", "The formation energy is relative to ferromagnetic bcc Fe, fcc Pt and black P (measured enthalpies usually start from red P or else from white P, which lies higher).", "The Fe₃Pt in the mixture lies 52 meV per atom below a measured form, which is in space group Pm-3m (COD 1523353).", "Another structure of this formula, one built by analogy in space group P-62m, lies 4 meV per atom below the crystal, which counts as a tie, and its volume is about 2% smaller."]}, "run_times": {"relaxation_and_ground_state": ["The learned potential PET-OMat, first guess at the structure, which DFT may not use (6 atoms): 19 s on 4 vCPUs (AMD EPYC).", "Our DFT code, r²SCAN single point, 15 runs: from 5 s (6 atoms, 576 k-points, light settings) to 21 s (6 atoms, 1,210 k-points, spin-polarised) on 4 vCPUs, summing to 3.2 min.", "Our DFT code, r²SCAN single point, 12 runs (spin-polarised): from 8 s (12 atoms, 288 k-points, light settings) to 48 s (24 atoms, 144 k-points, light settings) on 16 vCPUs, summing to 3.7 min.", "Our DFT code, r²SCAN relaxation, 6 runs (spin-polarised): from 8 s (6 atoms, 490 k-points, 6 steps) to 16 s (12 atoms, 250 k-points, 7 steps) on 16 vCPUs (AMD EPYC), summing to 76 s.", "Our DFT code, r²SCAN relaxation (6 atoms, 400 k-points, spin-polarised, 9 steps): 18 s on 4 vCPUs (AMD EPYC).", "Our DFT code, r²SCAN single point with band energies (12 atoms, 588 k-points, bands at 149 k-points, spin-polarised): 25 s on 16 vCPUs (AMD EPYC).", "Our DFT code, r²SCAN single point with density of states (12 atoms, 128 k-points, 1,024-point k-mesh for the density of states, spin-polarised): 15 s on 16 vCPUs (AMD EPYC).", "Our DFT code, r²SCAN+SOC single point with density of states (12 atoms, 128 k-points, 1,024-point k-mesh for the density of states): 23 s on 16 vCPUs (AMD EPYC).", "Together these used 1.9 vCPU-hours."]}}